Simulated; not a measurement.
{"formula": "OsO2", "space_group": "P4_2/mnm", "property": "relaxed structure and ground state", "method": {"name": "PBEsol", "program": "dft", "in_general": "The crystal is relaxed with density functional theory in a plane-wave PAW code, using PBEsol, a GGA functional, with spin. DFT starts from a learned potential's guess (PET-MAD or PET-OMat) where that lies near the starting structure, and from the starting structure too where the guess goes far. A few collinear magnetic orders are tried wherever a moment survives, and the relaxation keeps the starting symmetry unless such an order lowers it. All this is at 0 K, for perfectly ordered crystals, without zero-point energy, spin–orbit coupling, a Hubbard U or long-range dispersion forces."}, "values": {"volume_Å3_per_atom": 10.52, "density_g_per_cm3": 11.69, "formation_energy_eV_per_atom": -0.98, "band_gap_eV": 0.0, "magnetic_order": "none"}, "structure": {"cell": {"a": 4.453, "c": 3.182}, "sites": [["Os", "2a", 0, 0, 0], ["O", "4f", 0.3088, 0.3088, 0]], "relaxed_in": "PBEsol", "starting_structure": "a measured one from the Crystallography Open Database", "before_relaxation": {"space_group": "P4_2/mnm", "cell": {"a": 4.5, "c": 3.184}, "sites": [["Os", "2a", 0, 0, 0], ["O", "4f", 0.3081, 0.3081, 0]]}}, "measured": ["Measured at an unlisted temperature: a = 4.500 Å and c = 3.184 Å (Baur and Khan, Acta Crystallographica B, 1971; COD 9007542). The relaxed volume is 2.1% smaller. In the measured cell, the relaxed fractional coordinates put every atom within 0.01 Å of its measured place."], "notes_on_the_results": {"notes": ["Relaxed OsO₂: space group P4_2/mnm, 6 atoms in the primitive cell, 10.52 Å³ per atom, 11.69 g/cm³", "Neighbours: Os has 6 O (2 at 1.94 and 4 at 2.00 Å) [OsO₆ octahedron, angles 74 to 106°]. O has 3 Os (1 at 1.94 and 2 at 2.00 Å). The shortest Os–Os distance is 3.18 Å.", "Formation energy: −0.980 eV per atom, from hcp Os (space group P6_3/mmc) and O₂ molecules.", "Magnetism: no moments. No lower state came from starting with parallel or opposed spins.", "Band gap (PBEsol): none, so it is a metal. The density of states at the Fermi level, averaged over about 0.1 eV, is 0.46 per eV per atom."]}, "run_times": {"this_calculation": ["PBEsol single point, 13 runs: from 3 s (6 atoms, 300 k-points, light settings) to 7 s (12 atoms, 160 k-points, spin-polarised, light settings) on 4 vCPUs (AMD EPYC), summing to 58 s.", "PBEsol relaxation (6 atoms, 588 k-points, 5 steps): 6 s on 4 vCPUs (AMD EPYC).", "PBEsol single point with band energies (6 atoms, 686 k-points, bands at 312 k-points): 6 s on 4 vCPUs (AMD EPYC).", "Together these used 4.7 vCPU-minutes."]}}